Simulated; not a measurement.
{"formula": "MgCo3P2", "space_group": "C2/m", "property": "Bader charges", "method": {"name": "r²SCAN, with Bader's analysis of the density", "program": "our DFT code", "known_error": "In our tests on over 100 crystals, our DFT code's and VASP's mean charges of an element differed by 0.01 e in the median, and by about 0.3 e at most, in perchlorates, where our DFT code's match a calculation with all the electrons."}, "notes": ["Sites are numbered by element in the order of the structure's list, and are given only where an element's atoms differ by 0.05 e or more.", "A Bader charge is not an oxidation state: in a salt it's usually smaller, and in an alloy it also counts how the atoms share the space.", "Our own script averages the atoms' charges, and gives any maximum of the density on a bond between two like atoms of a non-metal or metalloid to those atoms.", "Electrons between the atoms, as in an electride, count as an atom's unless the density has a maximum there.", "The remaining notes are on the crystal's structure and ground state.", "r²SCAN puts the magnetic metals Cr, Fe and Co too low in energy beside many of their compounds, so one that has been made can seem unstable, most of all where that element is among its competing phases."], "structure": {"cell": {"a": 14.462, "b": 3.542, "c": 8.818, "beta": 107.47}, "sites": [["Mg", "2a", 0, 0, 0], ["Mg", "4i", 0.1577, 0, 0.6995], ["Co", "2d", 0, 0.5, 0.5], ["Co", "4i", 0.0365, 0, 0.3236], ["Co", "4i", 0.2166, 0, 0.3948], ["Co", "4i", 0.3179, 0, 0.0359], ["Co", "4i", 0.3788, 0, 0.7953], ["P", "4i", 0.1944, 0, 0.1318], ["P", "4i", 0.362, 0, 0.5455], ["P", "4i", 0.4593, 0, 0.2148]], "relaxed_in": "r²SCAN", "starting_structure": "a calculated one from the Alexandria database"}, "values": {"mean_charges_e": {"Mg": 1.68, "Co": -0.04, "P": -0.78}, "charges_of_unlike_sites_e": {"Co1": -0.02, "Co2": -0.03, "Co3": -0.02, "Co4": -0.03, "Co5": -0.08, "P1": -0.82, "P2": -0.66, "P3": -0.86}, "mean_basin_volumes_Å3": {"Mg": 5.4, "Co": 11.5, "P": 16.0}}, "ground_state": {"method": "r²SCAN", "program": "our DFT code", "energy_above_hull_meV_per_atom": 64, "magnetic_order": "none"}, "run_times": {"this_property": ["Our DFT code, r²SCAN single point with Bader charges (18 atoms, 480 k-points): 83 s on 16 vCPUs (Intel Xeon)."]}}